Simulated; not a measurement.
{"material": "amorphous SiO₂/largely crystalline HfO₂ with an oxide layer of 75% Mo and 25% Te", "family": "dipole layers between amorphous silica and largely crystalline hafnia", "design": {"dopant": "Te", "codopant": "Mo", "share": 75}, "added_cations_1e14_per_cm2": {"Mo": 5.44, "Te": 1.81}, "method": "Learned potentials made this structure. NEP89 quenched the two films, and PET-MAD relaxed them, and then, with every mass set to 25 u, melted the middle of the stack at 5000 K, held it at 3200 K for 4.5 ps, cooled it to 1400 K in 9 ps and then to 100 K, and relaxed it. r²SCAN at 500 eV (PAW, Γ point, dipole correction) then relaxed it for up to 12 steps, towards 0.12 eV/Å. Atoms tagged 0 stayed where the potentials put them, and those tagged 2 moved as one body. The undoped stacks' and crystalline oxides' values were calculated beforehand in the DFT code, with the same PAW files. A threshold shift is the vacuum step of a blank, which is the same stack with a layer of HfO₂, less this stack's.", "check_against_measurements": "This method missed its check: for six elements, differences between mean shifts were 0.32 V off, where 0.25 was allowed and predicting no change gives 0.44. That supports a large change's direction, and not its size. The other quantities are unchecked. No measured shift was compared for Mo. No measured shift was compared for Te.", "limits": "There is no silicon channel, gate metal or fixed charge, and the layer was put at the interface by hand. The potentials have no explicit long-range electrostatics. PET-MAD's energies favour large dipoles more than r²SCAN's do, so it probably exaggerates differences between layers. The slab's free faces can set its gap. The melt's height is fixed by an assumed volume for each oxide, which the added thickness mostly repeats.", "note": "This is one small glass. Its step scatters from glass to glass by 0.6 to 1.2 V, depending on the layer, so only the mean of many is a prediction. A state's shares are as the DFT code divides it among the atoms, and another division would give other shares.", "zero_of_the_shifts": "The blank only adds HfO₂ to HfO₂, which should shift nothing, yet its vacuum step lies 0.26 ± 0.05 V from that of the stack with no layer, for an unknown cause. So the zero of these shifts is unsure by about that much, and those from the blank were mostly more negative than the measured ones.", "threshold_shift_of_all_cells_V": {"mean": -0.479, "standard_error": 0.072, "cells": 123, "mean_from_the_stack_with_no_layer": -0.195}, "r2SCAN": {"vacuum_step_hafnia_less_silica_eV": -0.702, "slab_gap_eV": 1.845, "highest_filled_state_shares": {"O": 0.95, "Si": 0.0, "Hf": 0.05, "Mo": 0.0, "Te": 0.0}, "lowest_empty_state_shares": {"O": 0.35, "Si": 0.0, "Hf": 0.05, "Mo": 0.6, "Te": 0.0}, "threshold_shift_V": -0.593, "largest_force_left_eV_per_angstrom": 0.087, "dopants": {"Mo": {"effective_coordination_number": 4.21, "oxygen_bond_angstrom": 1.81, "share_of_its_oxygens_on_Si": 0.14, "share_of_its_oxygens_on_Hf": 0.61}, "Te": {"effective_coordination_number": 2.99, "oxygen_bond_angstrom": 1.886, "share_of_its_oxygens_on_Si": 0.33, "share_of_its_oxygens_on_Hf": 0.33}}, "Si_O_Si_bridges": 44, "oxygens_on_one_Si": 8, "O_O_bonds": 0}, "structure_from_the_learned_potentials": {"cell_angstrom": [10.5, 10.5, 31.0], "elements": "O O Si O O O O Si O O O Si O O O Si O Si Si O O O O O O O Si O Si Si O O O Si O O Si O Si O Si O O O O Si O O Si O Si O O O O Si O O Si O O Si Si O O Si Si O Si Si O O O O Hf O O O O O O O O O Hf Hf O Hf Hf O O Hf O Hf O O O Hf O Hf Hf O O O O O O Hf Hf O O O Hf Hf O O Hf O Hf O O Hf O O O Hf O O O O Hf Hf O Hf O O O Hf O O O O Hf Hf O O O O Mo O O O Te Mo O O O O Mo O O O O O Mo Mo O O O Te O O Mo O", "tags": "100010011000011001001011001001101010111110011001111100111000010011110011221211122212221211122112112121212221221112121211222212211112221121112121111111111111111111111111111111", "positions_angstrom": [[6.552, 9.776, 9.786], [10.329, 9.98, 5.692], [3.38, 1.358, 6.395], [6.757, 5.049, 8.589], [2.386, 8.574, 12.241], [6.169, 8.656, 5.892], [4.841, 9.188, 8.074], [4.023, 8.673, 11.985], [1.693, 1.274, 16.069], [3.032, 5.545, 5.467], [8.821, 7.913, 5.768], [7.364, 7.682, 6.435], [7.902, 3.769, 6.62], [7.276, 7.475, 10.608], [2.721, 2.537, 10.445], [0.332, 0.782, 6.51], [10.494, 8.426, 7.8], [3.92, 2.205, 9.429], [10.331, 9.633, 8.89], [9.469, 2.91, 8.616], [9.131, 4.623, 10.925], [4.723, 3.605, 9.216], [5.666, 5.361, 10.91], [4.728, 0.921, 9.998], [10.488, 4.592, 6.912], [1.016, 7.548, 5.501], [10.075, 3.695, 9.946], [3.54, 8.05, 6.129], [9.413, 3.357, 7.056], [6.345, 6.635, 11.634], [8.103, 0.956, 11.974], [0.295, 0.471, 8.114], [0.15, 2.493, 10.855], [10.304, 8.426, 6.17], [5.1, 7.467, 12.282], [1.853, 0.997, 6.075], [1.214, 9.57, 11.652], [8.803, 4.817, 15.92], [4.788, 0.786, 13.635], [7.915, 3.402, 12.923], [1.589, 2.18, 11.536], [9.912, 2.078, 6.188], [6.963, 6.157, 6.132], [6.821, 2.985, 10.604], [0.773, 4.66, 9.381], [3.625, 4.202, 6.233], [1.872, 6.428, 7.632], [3.206, 5.975, 14.071], [7.562, 8.576, 9.472], [4.067, 8.904, 10.393], [6.062, 4.237, 9.838], [0.924, 9.368, 10.08], [3.558, 1.579, 8.002], [3.666, 2.724, 5.544], [5.769, 1.83, 12.852], [4.986, 9.89, 9.524], [1.654, 0.606, 11.897], [4.324, 0.111, 5.928], [2.386, 6.914, 6.149], [5.187, 4.408, 6.601], [7.48, 7.823, 8.035], [10.149, 4.791, 15.057], [4.714, 9.126, 6.473], [2.556, 3.998, 7.457], [0.809, 5.862, 15.648], [8.596, 4.817, 12.482], [7.106, 2.282, 12.062], [3.33, 1.482, 13.872], [6.7, 4.818, 6.978], [1.29, 4.928, 7.868], [7.464, 5.997, 12.649], [8.921, 9.435, 9.591], [6.442, 5.746, 25.469], [1.192, 8.5, 23.708], [4.402, 9.458, 16.335], [1.184, 5.772, 23.517], [0.244, 1.835, 18.468], [2.66, 3.154, 18.389], [9.383, 6.98, 17.621], [4.696, 8.501, 23.696], [4.694, 0.526, 23.511], [6.442, 0.495, 25.464], [7.415, 1.595, 19.259], [2.939, 5.747, 25.462], [9.944, 9.619, 24.006], [8.19, 1.782, 25.101], [9.698, 1.766, 21.013], [8.191, 7.031, 25.098], [1.006, 0.51, 21.381], [4.677, 7.153, 19.964], [8.116, 1.066, 16.664], [4.692, 1.784, 25.095], [4.69, 3.25, 23.706], [4.796, 0.545, 21.465], [6.543, 1.774, 21.548], [9.942, 8.184, 25.533], [4.621, 8.067, 17.779], [8.128, 0.483, 21.237], [6.44, 8.187, 25.52], [6.326, 3.271, 20.097], [4.692, 7.036, 25.09], [7.434, 8.974, 17.119], [6.44, 2.936, 25.53], [3.028, 3.68, 15.431], [1.188, 3.247, 23.705], [9.939, 5.742, 25.469], [8.198, 8.496, 23.708], [6.386, 8.259, 20.266], [9.937, 4.366, 23.998], [9.938, 2.934, 25.526], [4.524, 4.615, 19.683], [10.037, 4.669, 21.749], [8.134, 5.673, 21.297], [2.938, 4.368, 23.998], [1.43, 4.909, 19.763], [2.945, 8.186, 25.519], [3.184, 8.589, 19.35], [9.945, 0.494, 25.477], [10.329, 3.373, 19.968], [1.634, 2.419, 20.784], [2.939, 2.936, 25.525], [2.945, 9.619, 23.994], [8.197, 0.52, 23.52], [4.693, 5.771, 23.513], [8.34, 4.08, 19.781], [1.19, 1.783, 25.097], [2.946, 0.495, 25.462], [4.58, 9.979, 12.718], [6.607, 4.475, 21.707], [6.425, 9.764, 21.862], [8.039, 5.076, 17.768], [6.442, 4.368, 24.0], [8.188, 3.243, 23.706], [1.189, 7.033, 25.097], [9.89, 9.874, 21.856], [7.785, 9.674, 19.596], [8.189, 5.771, 23.516], [1.404, 6.019, 21.494], [0.353, 3.328, 15.093], [2.899, 10.321, 21.868], [1.187, 0.524, 23.516], [10.118, 6.728, 20.221], [6.448, 9.619, 23.995], [5.192, 6.078, 18.29], [2.868, 10.005, 17.623], [4.362, 2.236, 20.384], [10.128, 4.634, 18.186], [9.8, 5.17, 13.503], [7.283, 0.281, 17.911], [2.794, 4.606, 21.811], [7.152, 6.418, 19.304], [10.487, 9.884, 17.188], [7.322, 7.795, 15.63], [3.04, 3.553, 19.991], [5.571, 8.172, 15.179], [6.676, 6.33, 16.775], [4.738, 9.713, 19.988], [10.275, 9.393, 12.464], [2.631, 6.438, 15.571], [7.323, 7.378, 21.665], [1.462, 10.178, 19.565], [1.637, 3.034, 12.902], [7.914, 9.461, 13.992], [5.191, 0.349, 15.103], [0.22, 6.392, 18.558], [2.047, 2.526, 14.74], [2.842, 8.212, 15.556], [2.216, 7.643, 20.85], [6.337, 4.119, 18.118], [9.144, 0.163, 13.421], [1.7, 7.278, 18.145], [3.681, 5.762, 16.866], [1.153, 0.439, 17.767], [5.561, 0.32, 17.601]]}, "structure_after_r2SCAN": {"cell_angstrom": [10.5, 10.5, 31.0], "elements": "O O Si O O O O Si O O O Si O O O Si O Si Si O O O O O O O Si O Si Si O O O Si O O Si O Si O Si O O O O Si O O Si O Si O O O O Si O O Si O O Si Si O O Si Si O Si Si O O O O Hf O O O O O O O O O Hf Hf O Hf Hf O O Hf O Hf O O O Hf O Hf Hf O O O O O O Hf Hf O O O Hf Hf O O Hf O Hf O O Hf O O O Hf O O O O Hf Hf O Hf O O O Hf O O O O Hf Hf O O O O Mo O O O Te Mo O O O O Mo O O O O O Mo Mo O O O Te O O Mo O", "tags": "100010011000011001001011001001101010111110011001111100111000010011110011221211122212221211122112112121212221221112121211222212211112221121112121111111111111111111111111111111", "positions_angstrom": [[6.549, 9.736, 9.817], [10.329, 9.98, 5.692], [3.38, 1.358, 6.395], [6.757, 5.049, 8.589], [2.432, 8.602, 12.252], [6.169, 8.656, 5.892], [4.841, 9.188, 8.074], [4.067, 8.68, 11.969], [1.952, 1.259, 15.955], [3.032, 5.545, 5.467], [8.821, 7.913, 5.768], [7.364, 7.682, 6.435], [7.902, 3.769, 6.62], [7.331, 7.434, 10.597], [2.723, 2.534, 10.413], [0.332, 0.782, 6.51], [10.494, 8.426, 7.8], [3.933, 2.201, 9.423], [10.331, 9.633, 8.89], [9.469, 2.91, 8.616], [9.144, 4.658, 10.872], [4.723, 3.605, 9.216], [5.731, 5.322, 10.944], [4.759, 0.927, 9.984], [10.488, 4.592, 6.912], [1.016, 7.548, 5.501], [10.087, 3.7, 9.932], [3.54, 8.05, 6.129], [9.413, 3.357, 7.056], [6.405, 6.616, 11.644], [8.226, 0.978, 11.922], [0.295, 0.471, 8.114], [0.158, 2.506, 10.85], [10.304, 8.426, 6.17], [5.16, 7.485, 12.238], [1.853, 0.997, 6.075], [1.255, 9.578, 11.641], [9.137, 4.958, 15.843], [4.879, 0.839, 13.523], [8.01, 3.416, 12.873], [1.605, 2.198, 11.516], [9.912, 2.078, 6.188], [6.963, 6.157, 6.132], [6.902, 2.977, 10.53], [0.792, 4.656, 9.379], [3.625, 4.202, 6.233], [1.872, 6.428, 7.632], [3.713, 5.912, 13.958], [7.575, 8.557, 9.478], [4.053, 8.917, 10.378], [6.082, 4.223, 9.83], [0.937, 9.372, 10.073], [3.558, 1.579, 8.002], [3.666, 2.724, 5.544], [5.877, 1.843, 12.732], [4.993, 9.888, 9.521], [1.662, 0.624, 11.886], [4.324, 0.111, 5.928], [2.386, 6.914, 6.149], [5.187, 4.408, 6.601], [7.48, 7.823, 8.035], [10.43, 4.846, 14.92], [4.714, 9.126, 6.473], [2.556, 3.998, 7.457], [1.182, 5.856, 15.38], [8.682, 4.841, 12.45], [7.224, 2.298, 11.988], [3.45, 1.592, 13.667], [6.7, 4.818, 6.978], [1.29, 4.928, 7.868], [7.545, 6.009, 12.659], [8.923, 9.435, 9.588], [6.906, 5.864, 25.383], [1.656, 8.618, 23.623], [4.715, 9.464, 16.207], [1.648, 5.89, 23.431], [0.688, 1.91, 18.392], [3.096, 3.289, 18.328], [9.829, 7.046, 17.538], [5.16, 8.619, 23.611], [5.159, 0.644, 23.426], [6.907, 0.613, 25.379], [7.811, 1.692, 19.063], [3.404, 5.865, 25.377], [10.409, 9.737, 23.92], [8.655, 1.9, 25.016], [10.144, 1.846, 20.891], [8.655, 7.149, 25.013], [1.471, 0.612, 21.306], [5.116, 7.247, 19.88], [8.514, 1.084, 16.48], [5.156, 1.902, 25.01], [5.155, 3.368, 23.62], [5.254, 0.633, 21.373], [7.02, 1.857, 21.42], [10.406, 8.302, 25.448], [4.963, 8.102, 17.682], [8.597, 0.549, 21.16], [6.904, 8.305, 25.435], [6.757, 3.363, 20.022], [5.156, 7.154, 25.004], [7.949, 8.993, 17.093], [6.904, 3.054, 25.444], [3.162, 3.747, 15.353], [1.652, 3.365, 23.62], [10.403, 5.86, 25.383], [8.662, 8.614, 23.623], [6.837, 8.341, 20.176], [10.402, 4.484, 23.913], [10.403, 3.052, 25.441], [4.967, 4.711, 19.638], [10.494, 4.756, 21.666], [8.577, 5.78, 21.22], [3.403, 4.486, 23.913], [1.862, 5.012, 19.679], [3.41, 8.304, 25.434], [3.621, 8.679, 19.276], [10.41, 0.612, 25.392], [10.765, 3.469, 19.882], [2.09, 2.51, 20.701], [3.404, 3.054, 25.44], [3.409, 9.737, 23.909], [8.662, 0.638, 23.435], [5.157, 5.889, 23.428], [8.769, 4.164, 19.708], [1.654, 1.901, 25.012], [3.411, 0.613, 25.377], [4.662, 9.98, 12.684], [7.06, 4.573, 21.626], [6.879, 9.862, 21.775], [8.458, 5.168, 17.714], [6.906, 4.486, 23.914], [8.653, 3.361, 23.62], [1.653, 7.151, 25.012], [10.353, 9.978, 21.774], [8.23, 9.775, 19.519], [8.654, 5.889, 23.431], [1.828, 6.118, 21.418], [0.514, 3.33, 15.038], [3.36, 10.407, 21.777], [1.652, 0.642, 23.431], [10.53, 6.83, 20.158], [6.913, 9.737, 23.909], [5.59, 6.153, 18.198], [3.227, 10.058, 17.511], [4.796, 2.333, 20.329], [10.555, 4.712, 18.108], [9.958, 5.172, 13.385], [7.717, 0.342, 17.782], [3.236, 4.714, 21.714], [7.583, 6.512, 19.237], [10.803, 9.913, 17.232], [7.761, 7.878, 15.586], [3.478, 3.664, 19.935], [6.026, 8.295, 15.137], [7.086, 6.439, 16.728], [5.186, 9.81, 19.884], [10.331, 9.418, 12.476], [3.037, 6.347, 15.425], [7.751, 7.475, 21.596], [1.902, 10.259, 19.498], [1.682, 3.082, 12.852], [8.099, 9.655, 14.07], [5.26, 0.471, 15.01], [0.652, 6.474, 18.503], [2.204, 2.558, 14.667], [3.23, 8.126, 15.423], [2.638, 7.733, 20.76], [6.754, 4.218, 18.045], [9.309, 0.291, 13.378], [2.126, 7.339, 18.052], [4.086, 5.772, 16.765], [1.516, 0.468, 17.708], [6.011, 0.253, 17.427]]}, "run_times": ["melt and quench of 2 cells with the learned potential PET-MAD, 64 runs (174 atoms): 2,649 to 7,517 s each on 4 vCPUs (AMD EPYC, Intel Xeon).", "r²SCAN relaxation, 128 runs (174 atoms): 119 to 996 s each on 16 vCPUs (AMD EPYC, Intel Xeon).", "HSE06 single point, 4 runs (174 atoms): 611 to 1,104 s each on 16 vCPUs (AMD EPYC, Intel Xeon)."]}